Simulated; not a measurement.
{"formula": "Sr6Rh5O15", "space_group": "R32", "property": "surface energy and band edges", "of": {"face": "(1 1 -2 0)", "terminations": ["2 Sr, with 2 O at 0.12 Å beneath it as cut", "Sr, with Sr2O at 0.20 Å beneath it as cut"]}, "method": {"name": "r²SCAN on a slab", "program": "dft"}, "notes": ["The cut breaks 21.9 Sr–O (2.46 to 2.91 Å) bonds per nm², for the two new faces together.", "The slab's two sides differ, so its energy and stress are their means, and any pair of numbers is in the order of the terminations.", "The slab is bare and stoichiometric. A learned potential (PET-OMat) chose its cut.", "The remaining notes are on the crystal's structure and ground state.", "r²SCAN can choose the wrong magnetic order, or give one to a crystal that really has none."], "caution": "Some of these results are doubtful; see the notes after them.", "values": {"mean_surface_energy_J_per_m2": null, "ionisation_energy_eV": null, "electron_affinity_eV": null}, "structure": {"cell": {"a": 9.666, "c": 13.062}, "sites": [["Sr", "9d", 0.6443, 0, 0], ["Sr", "9e", 0.3187, 0, 0.5], ["Rh", "3a", 0, 0, 0], ["Rh", "6c", 0, 0, 0.2083], ["Rh", "6c", 0, 0, 0.4029], ["O", "9e", 0.8361, 0, 0.5], ["O", "18f", 0.0177, 0.1744, 0.6917], ["O", "18f", 0.043, 0.872, 0.1073]], "relaxed_in": "r²SCAN", "starting_structure": "a calculated one from the Materials Project", "slab": {"atoms": 260, "thickness_A": 24.1, "surface_cell": {"a": 10.36, "b": 14.15, "gamma": 95.2}}}, "ground_state": {"method": "r²SCAN", "program": "dft", "energy_above_hull_meV_per_atom": 0, "magnetic_order": "antiferromagnetic"}, "notes_on_the_results": {"notes": ["As cut, the slab has an electric field inside, from a polar cut or from charge that passes between its sides, and it wasn't relaxed. Another termination of this face needn't have one. Such a field tilts a slab's levels, and makes its energy depend on its thickness. So its figures are unreliable, and none is given as a value.", "The remaining notes are on the crystal's structure and ground state.", "In its magnetic order, a distortion shifts atoms by up to 0.04 Å, which is averaged out in the structure that is given.", "Without a U, the gap in r²SCAN of a compound with moments on an open d shell can be several times too narrow.", "The ground state leaves out spin–orbit coupling, which is strong on Rh, and can change or remove the moments, and with them the order and any gap."], "on_the_method": {"known_error": "None applies, since it gives no value."}}, "run_times": {"this_property": ["The learned potential PET-OMat, first guess at the structure, which DFT may not use (52 atoms): 10 s on 4 vCPUs (Intel Xeon).", "The learned potential PET-OMat, screening and relaxations of candidate slabs, 7 runs: from 8 s (at most 96 atoms) to 5.2 min (at most 200 atoms, 8 faces) on 16 vCPUs, summing to 14 min.", "r²SCAN single point, 20 runs (spin-polarised): from 54 s (52 atoms, 9 k-points, cell with vacuum) to 32 min (104 atoms, 32 k-points, cell with vacuum) on 16 vCPUs (Intel Xeon), summing to 2.8 h.", "r²SCAN single point (52 atoms, 48 k-points, spin-polarised): 2.6 min on 4 vCPUs (Intel Xeon 6975P-C).", "r²SCAN single point, 5 runs (spin-polarised, cell with vacuum): from 11 min to 27 min (both of those: 156 atoms, 32 k-points) on 32 vCPUs, summing to 96 min.", "r²SCAN relaxation in a fixed cell, 7 runs (spin-polarised, cell with vacuum): from 4.2 min (52 atoms, 16 k-points, 8 steps) to 33 min (104 atoms, 18 k-points, 6 steps) on 16 vCPUs (Intel Xeon), summing to 1.7 h.", "r²SCAN relaxation in a fixed cell, 2 runs (18 k-points, spin-polarised, cell with vacuum): 24 min (104 atoms, 13 steps) and 43 min (156 atoms, 12 steps) on 32 vCPUs (Intel Xeon).", "r²SCAN single point with band energies, 4 runs (spin-polarised): from 20 s (52 atoms, 16 k-points, bands at 1 k-point) to 11 min (104 atoms, 16 k-points, bands at 20 k-points, cell with vacuum) on 16 vCPUs (Intel Xeon), summing to 23 min.", "r²SCAN single point with band energies (156 atoms, 32 k-points, bands at 17 k-points, spin-polarised, cell with vacuum): 31 min on 32 vCPUs (AMD EPYC).", "HSE06 single point with band energies (52 atoms, 8 k-points, bands at 1 k-point, spin-polarised): 97 s on 32 vCPUs (AMD EPYC).", "HSE06 single point, 2 runs (52 atoms, 9 k-points, spin-polarised, cell with vacuum): 6.6 to 6.7 min each on 16 vCPUs (Intel Xeon).", "HSE06 single point (104 atoms, 6 k-points, spin-polarised, cell with vacuum): 13 min on 32 vCPUs (AMD EPYC).", "r²SCAN single point, out of memory, 2 runs (260 atoms, 24 k-points, spin-polarised, cell with vacuum): 16 to 19 s each on 16 vCPUs (Intel Xeon).", "Together these used 197 vCPU-hours.", "These runs were for 7 cuts of its faces together."]}}